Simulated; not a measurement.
{"kind": "the pinning of a ferroelectric domain wall by a point defect", "material": "LiNbO₃", "phase": "the lithium niobate structure (R3c, on hexagonal axes), whose non-polar parent is R-3c", "condition": "on its own relaxed lattice", "wall": "180° wall on (11-20), the Y wall", "defect": "K in place of Li, neutral", "site": "at (0.25, 0.25, 0.25) of the non-polar parent's rhombohedral cell", "method": "Plane-wave PAW DFT at 0 K, with no applied field and no zero-point energy, in our DFT code, whose builds are named with the runs below. The main method is r²SCAN+rVV10, on whose forces the structures were relaxed. The periodic cell has 220 sites and two walls, and is 28 Å long. Its vectors are held at the clean cell's, midway through a step. The defect repeats every 8.9 Å along the wall, one to 82 Å², and every energy is for that area. One wall was put at 4 places, 2.6 Å apart. At each, the defect began on its own site, wherever the switching had carried that, and its diffusion wasn't searched. Deep in a domain the defect lies 9.0 Å or more from either wall. Each time DFT relaxed it, the learned potential PET-MAD then relaxed 11 shaken copies, and DFT tried the lowest other forms that it found, and those from the wall's other places, if any. Switching carries the defect along, and a wall that leaves it behind wasn't calculated. A wall's stated distance leaves out any slide or lean of under a fifth of a step. At its lowest place, the host's moves and any empty site count from a clean cell whose wall lies only about there, which can shift them by 0.1 Å or more. A climbing elastic band joins each place to the next. It began on the clean wall's path, and on another too where PET-MAD found a lower one from other orders of the moving rows. The values in r²SCAN, PBEsol, LDA and HSE06 are single points on the main method's structures, stretched to each one's own lattice, which tend to agree better than separate relaxations would. A step has separate humps for Li's and Nb's crossings, and the LDA's higher one can differ from the main method's, so no barrier is given in the LDA, and its energies at the bands' tops may lie under its own tops. Our DFT code's energies are on a shifted 2×2×1 k-mesh, at a cutoff of 540 eV (510 in HSE06). Its search for lower electronic states was on for each of those points, which were closed shells, without spin.", "numerical_checks": "For 55 cases in AlN, GaN and ZnO, a cell of 1.5 or 2 times the area, with longer columns, changed 54 bindings by 0.012 eV on average (7% of their mean size, and 0.15 eV at most, though some under 0.04 eV rose by half or more), and one by 0.22 eV, or 46% (GaN's N vacancy with a charge of +3, which took another form in the wider cell). But the barrier through the defect, less the clean wall's, fell in 46 of the 47 that have one, on average by about 100% of its mean size, and in nine enough to change its sign. For three defects in PbTiO₃, at 2.25 times the area, those two changes were 27% and 87%. For six at HfO₂'s Pbca wall, at twice the area, they were 7% and 104%, and for a charged vacancy the second changed sign. At another of HfO₂'s (010) walls three bindings fell by 8 to 38%, most for a charged vacancy that had held the wall partway through a step. So barriers, and such bindings, hold only for the cell that is named. Other walls of fluorites, and the niobates, hadn't been compared so. In 16 cases VASP's bindings on the same structures differed by 4% on average. Three times as many shaken copies changed none of 15 defects in AlN, HfO₂ and PbTiO₃ by over 1 meV, but shakes can miss a lower form altogether. Only fluorites can have had such starts, and the method says if they did. ", "series": ["The 180° wall on (11-20), the Y wall, in LiNbO₃, on its own relaxed lattice, with a defect at (0.25, 0.25, 0.25) of the non-polar parent's rhombohedral cell, in a supercell of 220 sites, changing the defect"], "lab_check": "No measured barrier or binding energy was found, nor any directly measured wall energy, so those are unchecked. The main method met all three marks on walls' structure, which were set beforehand. Across LiNbO₃'s Y wall Nb's shift changes by 55.5 pm, against an imaged 55 (1% more), and goes from −90% to +90% in 4.8 Å, against 2.6 to 5.2 (arXiv:1807.06525). The Y wall is 11% lower than the X wall, and is the one that real domains favour (as quoted in arXiv:1611.02059).", "frame": "The wall lies in the xy plane, with the domain A above it and B below, and a step moves it upwards, so that B grows. From the non-polar parent, A's cations are shifted against its anions towards +x, and B's towards −x, and at a 90° wall both towards +z as well. A row is a line of atoms along x.", "meanings": "The binding energy is how far the lowest of the wall's places lies below the defect deep in the domain that it prefers. It's about zero or negative for a defect that repels the wall. The highest climb is the largest rise from any place to a later one as the wall passes, where steps beyond those calculated are taken to have the clean barrier.", "binding_energy_eV": {"r²SCAN+rVV10": 0.128, "r²SCAN": 0.11, "PBEsol": 0.107, "LDA": 0.136, "HSE06": 0.088}, "energy_deep_in_B_less_that_deep_in_A_eV": {"r²SCAN+rVV10": 0.0, "r²SCAN": -0.001, "PBEsol": 0.001, "LDA": 0.003, "HSE06": -0.001}, "clean_wall's_barrier_eV": {"r²SCAN+rVV10": 0.212, "r²SCAN": 0.214, "PBEsol": 0.172}, "barrier_of_the_step_through_the_defect_upwards_and_downwards_eV": {"r²SCAN+rVV10": [0.161, 0.077], "r²SCAN": [0.157, 0.075], "PBEsol": [0.138, 0.063], "HSE06": [0.148, 0.071]}, "highest_climb_to_pass_the_defect_upwards_and_downwards_eV": {"r²SCAN+rVV10": [0.34, 0.34], "r²SCAN": [0.324, 0.325], "PBEsol": [0.28, 0.279], "HSE06": [0.307, 0.308]}, "as_the_wall_passes": {"states": ["defect deep in A", "wall 3.9 Å below the defect", "top of band 1", "wall 1.3 Å below the defect", "top of band 2", "wall 1.3 Å above the defect", "top of band 3", "wall 3.8 Å above the defect", "defect deep in B"], "energies_eV": {"r²SCAN+rVV10": [0.0, 0.016, 0.153, -0.128, 0.033, -0.044, 0.081, -0.086, 0.0], "r²SCAN": [0.0, 0.03, 0.156, -0.111, 0.046, -0.029, 0.089, -0.079, -0.001], "PBEsol": [0.0, 0.019, 0.131, -0.107, 0.031, -0.032, 0.082, -0.069, 0.001], "LDA": [0.0, -0.007, 0.116, -0.136, 0.01, -0.046, 0.072, -0.082, 0.003], "HSE06": [0.0, 0.047, 0.161, -0.089, 0.059, -0.011, 0.097, -0.069, -0.001]}}, "in_r²SCAN+rVV10": {"clean_wall_energy_mJ_per_m2": 174, "single_domain": {"lattice_Å": {"a": 5.117, "c": 13.838}, "change_of_polarisation_as_the_wall_passes_by_Berry_phases_µC_per_cm2": 165.4}, "deep_in_A": {"K in place of Li": {"distances_to_the_nearest_counter_ions_Å": [2.31, 2.32, 2.32, 2.65, 2.65, 2.66], "Bader_charge": 0.79}, "furthest_move_of_a_host_atom": "O, by 0.44 Å"}, "deep_in_B": {"K in place of Li": {"distances_to_the_nearest_counter_ions_Å": [2.31, 2.32, 2.32, 2.64, 2.65, 2.66], "Bader_charge": 0.79}, "furthest_move_of_a_host_atom": "O, by 0.44 Å"}, "at_the_lowest_of_the_wall's_places": {"K in place of Li": {"distances_to_the_nearest_counter_ions_Å": [2.32, 2.32, 2.33, 2.69, 2.72, 2.79], "Bader_charge": 0.79}, "furthest_move_of_a_host_atom": "O, by 0.46 Å"}}, "from_the_last_filled_level_to_the_first_empty_one_on_the_k-mesh_deep_in_A_deep_in_B_and_at_the_lowest_place_eV": {"r²SCAN+rVV10": [3.5, 3.5, 3.4], "HSE06": [4.51, 4.5, 4.4], "with_the_walls_and_no_defect": {"r²SCAN+rVV10": 3.61, "HSE06": 4.6}}, "structure_in_r²SCAN+rVV10": {"about": "The atoms within 3.9 Å of the defect at the lowest of the wall's places, in Å from it.", "atoms": ["K 0.000 0.000 0.000", "O -0.262 1.892 1.323", "O 0.144 -0.114 -2.317", "O -0.146 -2.015 1.152", "O 2.149 0.197 1.602", "O 2.189 -1.490 -0.619", "O -2.260 -1.324 -0.951", "O 2.297 1.263 -1.011", "O -2.379 1.449 -0.596", "O -2.399 -0.266 1.644", "O -0.067 2.644 -1.543", "O -0.031 -2.748 -1.550", "Nb 1.068 1.481 -2.597", "O -0.140 0.002 3.241", "Nb -1.170 3.027 0.064", "Nb -1.090 -1.526 2.692", "Nb 1.272 -3.026 0.000", "Nb 1.243 1.522 2.636", "Nb -1.278 -1.583 -2.640", "Nb -3.406 -0.042 -0.014", "Li -1.725 -2.951 0.087", "Li 1.717 -1.455 -2.599", "Li -1.817 1.457 2.568", "Nb 3.481 -0.004 0.049"]}, "run_times": ["r²SCAN+rVV10 relaxation of the unit cell in our DFT code, with starts or steps proposed by the learned potential PET-MAD, and its Berry phases (10 atoms): 77 s on 8 vCPUs (AMD EPYC).", "r²SCAN+rVV10 relaxations and elastic bands of a clean wall in our DFT code, with starts or steps proposed by the learned potential PET-MAD (110 atoms): 1,343 s on 8 vCPUs (AMD EPYC).", "r²SCAN+rVV10 single points in our DFT code, with a search for lower electronic states, 3 runs (110 to 220 atoms): 279 to 1,361 s each on 16 vCPUs (AMD EPYC).", "r²SCAN+rVV10 relaxations and elastic bands of the clean wall in the defect's cell, in our DFT code, with starts or steps proposed by the learned potential PET-MAD (220 atoms): 1,283 s on 32 vCPUs (AMD EPYC).", "r²SCAN+rVV10 relaxations of the defect with the wall at one place, in our DFT code, with starts or steps proposed by the learned potential PET-MAD, 6 runs (220 atoms): 183 to 552 s each on 16 vCPUs (AMD EPYC, Intel Xeon).", "r²SCAN+rVV10 relaxations in our DFT code, where the defect's forms at the wall's places differed, from each other's (220 atoms): 111 s on 16 vCPUs (AMD EPYC).", "r²SCAN+rVV10 elastic bands of one step of the wall, in our DFT code, with starts or steps proposed by the learned potential PET-MAD, 3 runs (220 atoms): 1,410 to 4,180 s each on 16 vCPUs (AMD EPYC, Intel Xeon).", "r²SCAN relaxation of the unit cell in our DFT code, with starts or steps proposed by the learned potential PET-MAD, and its Berry phases (10 atoms): 94 s on 8 vCPUs (AMD EPYC).", "r²SCAN single points in our DFT code, with a search for lower electronic states, 2 runs (220 atoms): 487 to 1,220 s each on 16 vCPUs (AMD EPYC).", "PBEsol relaxation of the unit cell in our DFT code, with starts or steps proposed by the learned potential PET-MAD, and its Berry phases (10 atoms): 50 s on 8 vCPUs (AMD EPYC).", "PBEsol single points in our DFT code, with a search for lower electronic states, 2 runs (220 atoms): 149 to 329 s each on 16 vCPUs (AMD EPYC).", "LDA relaxation of the unit cell in our DFT code, with starts or steps proposed by the learned potential PET-MAD, and its Berry phases (10 atoms): 43 s on 8 vCPUs (AMD EPYC).", "LDA single points in our DFT code, with a search for lower electronic states, 2 runs (220 atoms): 140 to 423 s each on 16 vCPUs (AMD EPYC, Intel Xeon).", "HSE06 relaxation of the unit cell in our DFT code, with starts or steps proposed by the learned potential PET-MAD (10 atoms): 138 s on 8 vCPUs (AMD EPYC).", "HSE06 single points in our DFT code, with a search for lower electronic states (220 atoms): 99 s on one H200.", "HSE06 single points in our DFT code, with a search for lower electronic states (220 atoms): 155 s on one H100."]}